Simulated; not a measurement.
{"formula": "SrMoO4", "space_group": "I4_1/a", "property": "surface energy and band edges", "of": {"face": "(1 1 2)", "termination": "O, with O at 0.89 Å beneath it as cut"}, "method": {"name": "r²SCAN on a slab, with HSE06 for the band edges that are marked so", "program": "dft", "known_error": "In our tests on ten faces, ionisation energies were on average 0.4 eV off in HSE06 and 0.8 in r²SCAN, and up to 1.1 and 1.7 too low (MgO), and seven faces' affinities 0.3 and 0.4 eV off on average, and up to 0.9 and 1.2; the surface energy is untested."}, "notes": ["The band edges are the crystal's own, and leave out the face's states in the gap.", "The cut isn't flat, but goes round some atoms.", "The cut breaks 14.7 Sr–O (2.58 to 2.61 Å) bonds per nm², for the two new faces together.", "The slab is bare and stoichiometric. A learned potential (PET-OMat) chose its cut and starting positions, from which r²SCAN relaxed it, with its middle held. A reconstruction may have been missed.", "The remaining notes are on the crystal's structure and ground state.", "In a wide-gap oxide of Ti, V, Nb, Ta, Mo or W, the gap in r²SCAN is typically 0 to 15% below the measured edge of absorption, by our tests."], "caution": "The crystal's structure or ground state is in some doubt; see the notes after the results.", "values": {"surface_energy_J_per_m2": 0.6, "ionisation_energy_eV": 7.56, "electron_affinity_eV": 3.4, "ionisation_energy_hse06_eV": 8.33, "electron_affinity_hse06_eV": 3.09, "gap_at_face_eV": 3.94, "filled_surface_states_above_valence_top_eV": 0.22, "tensile_surface_stress_averaged_over_directions_N_per_m": 0.4, "outer_atoms_move_out_from_slab_middle_A": {"O": -0.05}}, "structure": {"origin_choice": 2, "cell": {"a": 5.411, "c": 11.987}, "sites": [["Sr", "4a", 0, 0.25, 0.125], ["Mo", "4b", 0, 0.25, 0.625], ["O", "16f", 0.138, 0.0137, 0.7065]], "relaxed_in": "r²SCAN", "starting_structure": "a measured one from the Crystallography Open Database", "slab": {"atoms": 72, "thickness_A": 19.3, "surface_cell": {"a": 7.11, "b": 7.65, "gamma": 90.0}}}, "ground_state": {"method": "r²SCAN", "program": "dft", "energy_above_hull_meV_per_atom": 0, "magnetic_order": "none"}, "notes_on_the_results": {"notes": ["The remaining notes are on the crystal's structure and ground state.", "Learned potentials relaxed some other structures of this formula and put them higher, and DFT didn't calculate them, so one may still be lower."]}, "run_times": {"this_property": ["The learned potential PET-OMat, first guess at the structure, which DFT may not use (12 atoms): 10 s on 4 vCPUs (Intel Xeon).", "The learned potential PET-OMat, screening and relaxations of candidate slabs, 3 runs (at most 128 atoms): from 94 s (1 face) to 11 min (13 faces) on 16 vCPUs (AMD EPYC), summing to 15 min.", "r²SCAN relaxation in a fixed cell, 8 runs (9 k-points, cell with vacuum): from 15 s (24 atoms, 5 steps) to 2.2 min (48 atoms, 4 steps) on 16 vCPUs, summing to 7.8 min.", "r²SCAN single point, 7 runs: from 4 s (12 atoms, 60 k-points) to 17 s (36 atoms, 6 k-points, cell with vacuum) on 4 vCPUs (AMD EPYC), summing to 69 s.", "r²SCAN single point, 8 runs (cell with vacuum): from 10 s (36 atoms, 16 k-points) to 50 s (72 atoms, 9 k-points) on 16 vCPUs, summing to 3.2 min.", "r²SCAN single point with band energies, 4 runs (cell with vacuum): from 24 s (36 atoms, 16 k-points, bands at 38 k-points) to 2.3 min (60 atoms, 12 k-points, bands at 29 k-points) on 16 vCPUs, summing to 5.0 min.", "r²SCAN single point with band energies, 2 runs (12 atoms, bands at 1 k-point): 2 s (32 k-points) and 3 s (4×4×4 k-mesh) on 4 vCPUs (AMD EPYC).", "HSE06 single point with band energies (12 atoms, 32 k-points, bands at 1 k-point): 29 s on 16 vCPUs (AMD EPYC).", "HSE06 single point, 4 runs (cell with vacuum): from 79 s (24 atoms, 9 k-points) to 15 min (36 atoms, 6 k-points) on 16 vCPUs, summing to 25 min.", "Together these used 15 vCPU-hours.", "These runs were for 4 cuts of its faces together."]}}